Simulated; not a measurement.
{"fragment": "cyclo[C(CH2)CCHCHCH]", "formula": "C6H5", "face": "Pt(111)", "about": "Part of a network of reactions for the thermal atomic layer deposition of Pt on itself. The slab was cut from the crystal at rev-vdW-DF2's lattice (a = 3.954 Å), and is 6.8 Å thick, with its lowest 50% of atoms held. In rev-vdW-DF2's tests of this slab with Cl, CO and an adatom, a finer k-mesh than the energies' moved an energy of adsorption by up to 0.02 eV (1.5%), a wider cell (where the site was the same) by 0.03 eV (1.7%), and more held layers by 0.04 eV (2.7%), where the percentages are of those energies' mean size.", "method": "Plane-wave PAW DFT. rev-vdW-DF2 made the structures and vibrations, from starts that learned potentials proposed, and r²SCAN+rVV10, optB88-vdW and RPBE are single points on those structures. optB88-vdW is close kin to rev-vdW-DF2, so their agreement shows little, and RPBE has no dispersion, so it binds large fragments too weakly. A star marks what is adsorbed. Each fragment is alone in its cell on a clean face, where a film that grows is crowded and rough. Energies are electronic, with no zero-point energy unless they say so. The slab is Pt76, with its lowest 38 atoms held, in a cell of 1.29 nm² by 22.5 Å, with a dipole correction. Its k-mesh is 2×2 shifted for structures and 3×3 shifted for energies, which are extrapolated from a Gaussian smearing of 0.2 eV. Each energy had a search for lower electronic states. rev-vdW-DF2's also tested for a magnet, and the other methods have spin only where it found one. Free molecules and solids were relaxed in rev-vdW-DF2 too, in cells and meshes of their own, and each method has one cutoff for them and the slab. Atoms count as bonded within 1.22 times the sum of their covalent radii plus 0.1 Å, and hollows of different stacking aren't told apart. Wavenumbers are with the slab held still, so by the reduced mass the stretch of a bond to one of its atoms is too low, by up to about half where that atom is much the lighter.", "search": "The learned potential PET-MAD relaxed 112 starts, which were made by docking it at random sites. It then tried 96 changes to the lowest. Another learned potential relaxed 144 more starts. DFT relaxed 5 of the proposed structures.", "known_errors": ["Against 9 binding energies of H, O and small molecules on Ru, Rh and Ir, derived from measurements, the mean absolute error was 0.33 eV (29% of the mean size) in rev-vdW-DF2, 0.49 (43%) in r²SCAN+rVV10, 0.33 (29%) in optB88-vdW and 0.29 (25%) in RPBE. In rev-vdW-DF2, all of them were too strong. RPBE's error is mostly that of NH₃ and two alkanes, which it binds too weakly or not at all. In rev-vdW-DF2, 7 differences between them of over 0.2 eV (0.61 on average) were 25% off, and 100% had the right sign. So rev-vdW-DF2 missed our pass mark (0.2 eV and 25%, with differences under 50% off and 85% right in sign). Trends between faces are barely tested. No measured case had a halogen, a precursor or a large ligand, or was on Mo or a compound.", "A random 75 early fragments were searched again, about three times as hard and from another seed. In rev-vdW-DF2 that found a state over 0.1 eV lower (3% of a mean formation energy) in 6 of them, by at most 0.8 eV. The larger ones among them had had about 50 to 65 starts on PET-MAD, where later ones have 112."], "first_starts_that_became_something_else_on_PET-MAD": {"cyclo[CCH2CCHCHCH]*": 1, "[CH2][C]12[CH][CH]13[CH][C]23*": 1}, "formation_energy_eV": {"reaction": "6 CH4(g) → cyclo[C(CH2)CCHCHCH]* + 9.5 H2(g)", "rev-vdW-DF2": 5.77, "r²SCAN+rVV10": 6.2, "optB88-vdW": 5.94, "RPBE": 8.14, "range": "2.37 eV, 36% of their mean size (0.43 eV without RPBE)", "signs": "agree"}, "in_rev-vdW-DF2": {"bonded": "C to 1 Pt (×5); C to 2 Pt", "bonds_to_the_slab_Å": {"C1–Pt(s)": [2.11], "C4–Pt(s)": [2.18], "C5–Pt(s)": [1.97, 2.51], "C6–Pt(s)": [2.07], "C8–Pt(s)": [2.2], "C10–Pt(s)": [2.22]}, "own_bonds_Å": {"C1–C4": 1.48, "C4–C5": 1.46, "C5–C6": 1.48, "C6–C8": 1.51, "C4–C10": 1.45, "C8–C10": 1.48}, "bader_charge_e": -0.03, "bader_charges_e": {"C1": -0.04, "C4": -0.05, "C5": -0.12, "C6": -0.06, "C8": -0.04, "C10": -0.06}, "work_function_eV": {"clean": 5.95, "with_it": 4.98}, "d_band_centre_of_the_bonded_atoms_when_clean_eV": -2.18, "largest_move_of_a_slab_atom_Å": 0.28, "wavenumbers_cm-1": "158 180 219 324 346 416 430 505 578 624 643 729 747 829 858 885 906 917 961 1001 1024 1054 1148 1204 1237 1261 1347 1408 2975 3018 3027 3048 3095", "poses_and_their_eV_above_it_on_the_structures_mesh": [["C to 1 Pt (×5); C to 2 Pt", 0.0], ["C to 1 Pt (×3); C to 2 Pt", 0.13], ["C to 1 Pt (×5); C to 2 Pt", 0.38], ["C to 1 Pt (×3); C to 2 Pt", 0.51]], "structure_Å": "C1 0.00 0.00 2.14; H2 1.01 0.00 2.56; H3 -0.66 -0.71 2.65; C4 -0.60 1.34 2.01; C5 -1.99 1.55 1.61; C6 -2.36 2.96 1.89; H7 -3.22 3.17 2.54; C8 -1.07 3.71 2.12; H9 -1.04 4.52 2.86; C10 -0.02 2.66 2.18; H11 0.98 2.85 2.57; Pt(s) 0.04 -0.68 0.14; Pt(s) -0.12 2.11 0.03; Pt(s) -2.71 0.40 0.18; Pt(s) -2.98 3.32 -0.05; Pt(s) -0.68 4.83 0.26"}, "run_times": ["a search for a fragment's poses with the learned potential PET-MAD (87 atoms): 607 s on 16 vCPUs (AMD EPYC).", "relaxations with a learned potential, and not DFT (87 atoms): 21 s on one shared H100.", "rev-vdW-DF2 relaxation of a slab, 6 runs (76 to 87 atoms): 85 to 422 s each on 16 vCPUs (AMD EPYC, Intel Xeon).", "rev-vdW-DF2 single point on a slab, with a search for lower electronic states, 3 runs (76 to 87 atoms): 46 to 567 s each on 16 vCPUs (AMD EPYC, Intel Xeon).", "r²SCAN+rVV10 single point on a slab, with a search for lower electronic states, 2 runs (76 to 87 atoms): 208 to 316 s each on 16 vCPUs (AMD EPYC, Intel Xeon).", "optB88-vdW single point on a slab, with a search for lower electronic states, 2 runs (76 to 87 atoms): 71 to 146 s each on 16 vCPUs (AMD EPYC, Intel Xeon).", "RPBE single point on a slab, with a search for lower electronic states, 2 runs (76 to 87 atoms): 78 s each on 16 vCPUs (AMD EPYC, Intel Xeon).", "rev-vdW-DF2 force constants of an adsorbate by finite differences in the DFT code, 2 runs (87 atoms): 529 to 2,176 s each on 16 vCPUs (AMD EPYC, Intel Xeon)."]}